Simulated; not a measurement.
{"formula": "Y2Ag3BiS6", "space_group": "C2/m", "property": "spin–orbit splittings at the band edges", "method": {"name": "r²SCAN with spin–orbit coupling", "program": "dft", "known_error": "In our tests on 11 semiconductors with no atom heavier than tellurium, r²SCAN's split-off energies were typically 5% under the measured ones (in Carrier and Wei, arXiv:cond-mat/0403409), while its gaps are usually too narrow, and its spin splittings have had only one test against measurement (Sakano et al., arXiv:1205.3005)."}, "notes": ["The bands, and so the gap, were made self-consistent with spin–orbit coupling, with no atom moved.", "The crystal has an inversion, which with time reversal keeps every level twofold, so no band's spins are split.", "Coordinates of k are in the reciprocal axes of the conventional cell.", "The remaining notes are on the crystal's structure and ground state.", "r²SCAN puts Cu's and Ag's filled d levels too high, so such a compound's gap is typically 0.6 to 1.1 eV too narrow, and can close.", "With spin–orbit coupling a gap in r²SCAN is usually too narrow, so it needn't be nearer the real one than the gap without."], "structure": {"cell": {"a": 17.015, "b": 4.011, "c": 7.764, "beta": 100.13}, "sites": [["Ag", "2a", 0, 0, 0], ["Ag", "4i", 0.3302, 0, 0.6794], ["Y", "4i", 0.3328, 0, 0.1698], ["Bi", "2c", 0, 0, 0.5], ["S", "4i", 0.1672, 0, 0.5866], ["S", "4i", 0.1691, 0, 0.0744], ["S", "4i", 0.4981, 0, 0.2437]], "relaxed_in": "r²SCAN", "starting_structure": "a calculated one from the Alexandria database"}, "values": {"r²SCAN_gap_without_the_coupling_eV": 1.52, "r²SCAN_gap_with_the_coupling_eV": 1.18, "valence_top_at": "near k = (0.98, 0.2, −0.5)", "conduction_bottom_at": "zone-boundary point k = (1, 0, 0)", "valence_spin_splitting_meV": 0, "valence_spin_splitting_coefficient_α_eV_Å": 0, "conduction_spin_splitting_meV": 0, "conduction_spin_splitting_coefficient_α_eV_Å": 0}, "ground_state": {"method": "r²SCAN", "program": "dft", "energy_above_hull_meV_per_atom": 29, "magnetic_order": "none"}, "notes_on_the_results": {"notes": ["Without the coupling, neither edge is a threefold level that lies clear of the other bands, so no split-off energy is given."]}, "run_times": {"this_property": ["r²SCAN+SOC single point with band energies (12 atoms, 36 k-points, with a search for the band edges over many further k-points): 15 s on 16 vCPUs (AMD EPYC)."]}}